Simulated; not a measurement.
{"formula": "Ca2TiO4", "space_group": "Pnma", "property": "point defect", "of": {"defect": "Ti on Ca's site", "site": ["Ca", "4a", 0, 0, 0]}, "method": {"name": "r²SCAN supercell at one k-point, searched from several starting structures in PBEsol, corrected for its size, and set against HSE06's band edges", "program": "VASP 6.6.1, with our DFT code for the band edges and the permittivity, and pydefect 0.10.1 for the correction"}, "notes": ["The remaining notes are on the crystal's structure and ground state.", "In a wide-gap oxide of Ti, V, Nb, Ta, Mo or W, the gap in r²SCAN is typically 0 to 15% below the measured edge of absorption, by our tests."], "caution": "Some of these results are doubtful; see the notes after them.", "structure": {"cell": {"a": 11.356, "b": 6.754, "c": 5.39}, "sites": [["Ca", "4a", 0, 0, 0], ["Ca", "4c", 0.2223, 0.25, 0.4929], ["Ti", "4c", 0.4038, 0.25, 0.9351], ["O", "4c", 0.0479, 0.25, 0.7152], ["O", "4c", 0.4071, 0.25, 0.2755], ["O", "8d", 0.1633, 0.5397, 0.2802]], "relaxed_in": "r²SCAN", "starting_structure": "a guess, made by putting other elements into another crystal's structure, and relaxing or resizing it with learned potentials"}, "values": {"host_band_gap_eV": 5.83, "stable_charges": [2, 1, 0, -1], "further_charges_may_be_stable": true, "transition_levels": [{"charges": "+2/+1", "above_valence_band_eV": 3.02, "below_conduction_band_eV": 2.81}, {"charges": "+1/0", "above_valence_band_eV": 4.53, "below_conduction_band_eV": 1.3}, {"charges": "0/-1", "above_valence_band_eV": 5.67, "below_conduction_band_eV": 0.17}], "formation_energy_with_fermi_level_at_valence_band_top_eV": {"+2": -6.28, "+1": -3.25, "0": 1.28, "-1": 6.94, "-2": 13.42}, "formation_energy_with_fermi_level_in_mid_gap_eV": -0.44, "growth_for_these_energies": {"favours_the_defect": "most", "chemical_potentials_from_elements_at_0_K_eV": {"Ti": -0.45, "Ca": -1.31}, "in_equilibrium_with": ["solid CaTiO₃ from the Materials Project", "solid TiO from the Materials Project"]}, "opposite_growth": {"chemical_potentials_from_elements_at_0_K_eV": {"Ti": -8.63, "Ca": -5.34}, "in_equilibrium_with": ["O₂ gas at 1000 K and 1 bar", "solid CaO from the Materials Project"], "adds_to_formation_energy_eV": 4.15}, "unpaired_electrons": {"+2": 0, "+1": 1, "0": 2, "-1": 3}, "capture_of_a_carrier": {"charge_before": 1, "captures": "hole", "zero_phonon_line_eV": 3.02, "relaxation_energy_eV": 0.97, "mean_phonon_energy_meV": 72, "huang_rhys_factor": 13.6, "classical_barrier_to_nonradiative_capture_eV": 1.08, "emission_peak_if_radiative_eV": 2.05, "emission_width_at_300_K_eV": 0.66}}, "ground_state": {"method": "r²SCAN", "program": "our DFT code", "energy_above_hull_meV_per_atom": 0, "magnetic_order": "none"}, "notes_on_the_results": {"notes": ["Charges from +2 to −2 were calculated, in a supercell of 112 atoms whose images lie 12.7 Å apart. There, at one mean-value k-point, away from Γ, VASP relaxed 25 defect structures with PBEsol, and then, with r²SCAN, the best at each charge that the defect held. A relaxation stops, often at its first step in the second functional, once it is predicted to gain under 4 meV more in the first or 8 meV in the second, and that gain is counted. One that runs out of steps may have up to 50 meV left. The size correction (after Kumagai and Oba) uses a static permittivity of 8.2 to 8.6 by axis. Of two sites it is on the one that is lowest at a charge of +2, by 0.31 eV in PBEsol. Its other charges were started only there, and on another site its levels may differ.", "Aligned by the mean electrostatic potential, HSE06's valence-band top lies 0.69 eV below r²SCAN's, and its conduction-band bottom 0.40 eV above r²SCAN's, whose gap is 4.74 eV with the supercell's settings. Unless it is said below, a deep level stays put while those edges move, so its depth changes by that edge's shift.", "At a charge of +2, it has 6 O at 1.99 to 2.04 Å, where Ca had 6 O at 2.33 to 2.41 Å. At a charge of +1, with one unpaired electron and 85% of the atoms' spin on one Ti, it has 6 O at 2.03 to 2.17 Å, where Ca had 6 O at 2.33 to 2.41 Å. At a charge of 0, with two unpaired electrons and 81% of the atoms' spin on one Ti, it has 6 O at 2.17 to 2.25 Å, where Ca had 6 O at 2.33 to 2.41 Å. At a charge of −1, with three unpaired electrons and 63% of the atoms' spin on one Ti, it has 6 O at 2.21 to 2.25 Å, where Ca had 6 O at 2.33 to 2.41 Å.", "At a charge of −2 it or the atoms near it can rearrange, but the best such structure that was found misses being stable by 0.65 eV where it comes nearest: it has 4 O at 1.95 to 2.34 Å, where Ca had 6 O at 2.33 to 2.41 Å (of which 2 O are now 2.71 to 3.01 Å away), and lies 0.6 Å off the site.", "At a charge of +1 the defect can capture a hole from the valence-band top, which frees 3.02 eV. The atoms then move, by 1.4 amu^½ Å in mass-weighted distance, and give 0.97 eV to phonons, so the emission peaks at 2.05 eV. Of that relaxation, 0.32 eV is the correction for the cell's size, mostly for the ions' polarisation beyond it. The motion and its forces are only those within the cell. By the forces that set off that motion, the phonons' mean energy is 72 meV, and so the Huang–Rhys factor is 14. That makes the band 0.62 eV wide at half its height in the cold, and 0.66 eV at 300 K. The two states' parabolas cross 1.1 eV up, which is the classical barrier to capture without light. Any error in HSE06's gap passes into these energies. Stiff modes rule the phonons' mean energy, so the Huang–Rhys factor is a lower bound. This isn't the light of a transition within Ti's own d or f shells, which wasn't calculated. The hole is taken from its band's edge, though by this method it first traps itself in this crystal, by 0.49 eV, which would lower the zero-phonon line by as much. In our tests in GaN, this method's emission peaks were 0.15 to 0.9 eV too low.", "Where Ti has a partly filled d or f shell, its levels are less sure, since r²SCAN misplaces such a shell. At a charge of −2 a state with two unpaired electrons lay lowest in PBEsol, but had some of its charge in a band. So the one that was kept, with no unpaired electrons, may be an excited state, and that charge more stable than it seems.", "O₂ is taken as no richer than at 1000 K and 1 bar, and all else is at 0 K. With the Fermi level less than 3.25 eV above the valence-band top its energy is below zero, so it would form until it had pushed the Fermi level back.", "The level (0/−1) lies inside r²SCAN's own conduction band, and would leave the gap if it moved with that edge to HSE06's. By this method, the last electron at a charge of −1 is bound hardly more deeply, if at all, than one that traps itself in the perfect crystal, which gains 0.63 eV with its self-interaction avoided. So it may belong or pass to the host, and that charge may not be stable. Each charge's spin was chosen at a k-point that splits degenerate levels, and in PBEsol unless another came close there, so a higher one may be the true one. Only the nearest neighbours are listed, so longer bonds may be left out. In such a compound of Ti, HSE06's gap may be too wide as well as too narrow, and the levels' depths err with it. The edges' error also passes into the formation energies of charged states, and of those with a shallow or localised carrier."], "on_the_method": {"known_error": "This sort of defect wasn't checked systematically, but donors' levels deeper than 0.1 eV were 0.4 eV from measured ones on average, and anion vacancies' 0.6 eV; formation energies were 0.5 eV off for Schottky and Frenkel pairs, nearly all in halides, and a like calculation of neutral oxygen vacancies was 0.8 eV off."}}, "run_times": {"this_property": ["Our DFT code, r²SCAN single point (28 atoms, 24 k-points): 15 s on 4 vCPUs (AMD EPYC).", "Our DFT code, HSE06 single point (28 atoms, 18 k-points): 84 s on 16 vCPUs (AMD EPYC).", "Our DFT code, r²SCAN single point with band energies (28 atoms, 64 k-points, bands at 4 k-points): 12 s on 16 vCPUs (AMD EPYC).", "Our DFT code, r²SCAN DFPT Γ-point phonons, permittivity and Born charges with their ground state (28 atoms, 24 k-points, further k-points of its own for the field's response): 58 s on 16 vCPUs (AMD EPYC).", "pydefect, finite-size charge corrections, 27 runs: 2 to 4 s each on 4 vCPUs (AMD EPYC), summing to 70 s.", "Its runs, timed or not, include those on the perfect crystal, and any on an element, but not those behind its hull of competing phases."]}}